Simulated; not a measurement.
{"series": "Quadrupole couplings: perfect cells of amorphous In–Ga–Zn oxide (In:Ga:Zn = 5:1:3)", "what_changes": "the cell, or the atom", "about": "These values are gathered from the members' own records, and the series may have further members that aren't given here. A pair of members is compared in the methods that have both. The methods disagree on it if two put it in opposite orders, each by more than any stated margin, and it's otherwise too close to tell if one is within that margin. Signs are counted likewise. A percentage is null where the mean size is within the margin. Agreement between methods doesn't show that they're right.", "quantities": [{"quantity": "the mean size of ¹¹⁵In's C_Q over a cell's atoms, in MHz", "methods_and_checks": ["Plane-wave PAW DFT in VASP 6.6.1, with the potentials In_d, Ga_d_GW, Zn, O and H, at 450 eV, in a periodic amorphous cell of about 72 metal atoms, made self-consistent at the one k-point (¼, ¼, ¼). Each run begins with a rough one in PBEsol, which in a charged cell gives a BRMIX warning, as it starts from neutral atoms. Every run is a single point at a structure that r²SCAN relaxed in our DFT code, in a cell that a learned potential had quenched. r²SCAN and LAK are meta-GGAs, and HSE06 is a screened hybrid. A quadrupole coupling, as NMR sees it, is C_Q = eQV_zz/h, where V_zz is the largest principal value in size of the electric field gradient at the nucleus, with the atoms at rest and no spin. η is that tensor's asymmetry, from 0 to 1, and near 1 the sign of C_Q means little. Q is 2.85783 for ²H, −25.58 for ¹⁷O, 772 for ¹¹⁵In, 107 for ⁷¹Ga and 122 for ⁶⁷Zn, in mb (Pyykkö, Mol. Phys. 116, 1328, 2018), the last good to 8%. The cores are frozen, so their polarisation is left out. Semicore r²SCAN frees the s and p shells under the metals' d shells, with their _sv_GW potentials at 520 eV. In, Ga and Zn count as bonded to O within 2.65, 2.35 and 2.5 Å, and to H within 2.45, 2.2 and 2.25, and H to O within 1.3. Against PySCF's r²SCAN with all electrons in 11 small molecules, the gradients at In, Ga and Zn were on average 10 to 12% too small with the usual potentials, and 2 to 4% with semicore ones, which free the next s and p shells. With either they were about 4% too small at O, and 3% too large at H. In four cells of amorphous InGaZnO₄, semicore potentials raised In's by 10%, Ga's by 9% and Zn's by 4%. No value here is corrected for that. In five defects' cells with the usual potentials, a cutoff of 600 eV or four k-points moved an element's in r²SCAN by under 1% on average. No larger cell was tried, and no second code has repeated a film. Against seven measured couplings of Zn, Ga and O in crystalline oxides and hydroxides, r²SCAN's median miss was 20%, which misses our bar of 15%, LAK's 20% and HSE06's 18%. r²SCAN's were 20 to 26% too small at three Ga, 43% at the one Zn, and up to 17% too large at three O. With semicore potentials, which we tried afterwards, its median miss was 18%. We found none at In or H, or in a film."], "members": [{"member": "cell 1", "r²SCAN": 178.0, "LAK": 176.0, "HSE06": 187.0, "semicore r²SCAN": 195.0}, {"member": "cell 2", "r²SCAN": 196.0, "LAK": 194.0, "HSE06": 207.0, "semicore r²SCAN": 213.0}, {"member": "cell 3", "r²SCAN": 199.0, "LAK": 197.0, "HSE06": 210.0, "semicore r²SCAN": 216.0}, {"member": "cell 4", "r²SCAN": 207.0, "LAK": 205.0, "HSE06": 218.0, "semicore r²SCAN": 220.0}, {"member": "cell 5", "r²SCAN": 206.0, "LAK": 204.0, "HSE06": 217.0, "semicore r²SCAN": 223.0}, {"member": "cell 6", "r²SCAN": 196.0, "LAK": 194.0, "HSE06": 207.0, "semicore r²SCAN": 213.0}], "agreement": {"margin": 2.0, "all methods": {"on_each_member's_sign": {"agree": 6, "disagree": 0}, "on_each_pair's_order": {"agree": 13, "disagree": 0, "too_close_to_tell": 2}}, "LAK against r²SCAN": {"on_each_member's_sign": {"agree": 6, "disagree": 0}, "on_each_pair's_order": {"agree": 13, "disagree": 0, "too_close_to_tell": 2}, "mean_difference": -2.0, "mean_absolute_difference_as_percent_of_the_mean_size": 1.0, "mean_absolute_difference_in_changes_between_members_as_percent_of_their_mean_size": 0.0}, "HSE06 against r²SCAN": {"on_each_member's_sign": {"agree": 6, "disagree": 0}, "on_each_pair's_order": {"agree": 13, "disagree": 0, "too_close_to_tell": 2}, "mean_difference": 10.7, "mean_absolute_difference_as_percent_of_the_mean_size": 5.4, "mean_absolute_difference_in_changes_between_members_as_percent_of_their_mean_size": 5.6}, "semicore r²SCAN against r²SCAN": {"on_each_member's_sign": {"agree": 6, "disagree": 0}, "on_each_pair's_order": {"agree": 13, "disagree": 0, "too_close_to_tell": 2}, "mean_difference": 16.3, "mean_absolute_difference_as_percent_of_the_mean_size": 8.3, "mean_absolute_difference_in_changes_between_members_as_percent_of_their_mean_size": 11.2}}}, {"quantity": "the mean size of ⁷¹Ga's C_Q over a cell's atoms, in MHz", "methods_and_checks": ["Plane-wave PAW DFT in VASP 6.6.1, with the potentials In_d, Ga_d_GW, Zn, O and H, at 450 eV, in a periodic amorphous cell of about 72 metal atoms, made self-consistent at the one k-point (¼, ¼, ¼). Each run begins with a rough one in PBEsol, which in a charged cell gives a BRMIX warning, as it starts from neutral atoms. Every run is a single point at a structure that r²SCAN relaxed in our DFT code, in a cell that a learned potential had quenched. r²SCAN and LAK are meta-GGAs, and HSE06 is a screened hybrid. A quadrupole coupling, as NMR sees it, is C_Q = eQV_zz/h, where V_zz is the largest principal value in size of the electric field gradient at the nucleus, with the atoms at rest and no spin. η is that tensor's asymmetry, from 0 to 1, and near 1 the sign of C_Q means little. Q is 2.85783 for ²H, −25.58 for ¹⁷O, 772 for ¹¹⁵In, 107 for ⁷¹Ga and 122 for ⁶⁷Zn, in mb (Pyykkö, Mol. Phys. 116, 1328, 2018), the last good to 8%. The cores are frozen, so their polarisation is left out. Semicore r²SCAN frees the s and p shells under the metals' d shells, with their _sv_GW potentials at 520 eV. In, Ga and Zn count as bonded to O within 2.65, 2.35 and 2.5 Å, and to H within 2.45, 2.2 and 2.25, and H to O within 1.3. Against PySCF's r²SCAN with all electrons in 11 small molecules, the gradients at In, Ga and Zn were on average 10 to 12% too small with the usual potentials, and 2 to 4% with semicore ones, which free the next s and p shells. With either they were about 4% too small at O, and 3% too large at H. In four cells of amorphous InGaZnO₄, semicore potentials raised In's by 10%, Ga's by 9% and Zn's by 4%. No value here is corrected for that. In five defects' cells with the usual potentials, a cutoff of 600 eV or four k-points moved an element's in r²SCAN by under 1% on average. No larger cell was tried, and no second code has repeated a film. Against seven measured couplings of Zn, Ga and O in crystalline oxides and hydroxides, r²SCAN's median miss was 20%, which misses our bar of 15%, LAK's 20% and HSE06's 18%. r²SCAN's were 20 to 26% too small at three Ga, 43% at the one Zn, and up to 17% too large at three O. With semicore potentials, which we tried afterwards, its median miss was 18%. We found none at In or H, or in a film."], "members": [{"member": "cell 1", "r²SCAN": 16.7, "LAK": 16.8, "HSE06": 17.5, "semicore r²SCAN": 18.2}, {"member": "cell 2", "r²SCAN": 14.6, "LAK": 14.6, "HSE06": 15.2, "semicore r²SCAN": 16.1}, {"member": "cell 3", "r²SCAN": 14.3, "LAK": 14.4, "HSE06": 14.9, "semicore r²SCAN": 15.6}, {"member": "cell 4", "r²SCAN": 14.8, "LAK": 14.8, "HSE06": 15.3, "semicore r²SCAN": 16.0}, {"member": "cell 5", "r²SCAN": 11.2, "LAK": 11.2, "HSE06": 11.7, "semicore r²SCAN": 12.4}, {"member": "cell 6", "r²SCAN": 17.6, "LAK": 17.7, "HSE06": 18.3, "semicore r²SCAN": 19.2}], "agreement": {"margin": 0.2, "all methods": {"on_each_member's_sign": {"agree": 6, "disagree": 0}, "on_each_pair's_order": {"agree": 13, "disagree": 0, "too_close_to_tell": 2}}, "LAK against r²SCAN": {"on_each_member's_sign": {"agree": 6, "disagree": 0}, "on_each_pair's_order": {"agree": 13, "disagree": 0, "too_close_to_tell": 2}, "mean_difference": 0.05, "mean_absolute_difference_as_percent_of_the_mean_size": 0.3, "mean_absolute_difference_in_changes_between_members_as_percent_of_their_mean_size": 2.3}, "HSE06 against r²SCAN": {"on_each_member's_sign": {"agree": 6, "disagree": 0}, "on_each_pair's_order": {"agree": 14, "disagree": 0, "too_close_to_tell": 1}, "mean_difference": 0.617, "mean_absolute_difference_as_percent_of_the_mean_size": 4.1, "mean_absolute_difference_in_changes_between_members_as_percent_of_their_mean_size": 5.3}, "semicore r²SCAN against r²SCAN": {"on_each_member's_sign": {"agree": 6, "disagree": 0}, "on_each_pair's_order": {"agree": 14, "disagree": 0, "too_close_to_tell": 1}, "mean_difference": 1.38, "mean_absolute_difference_as_percent_of_the_mean_size": 9.3, "mean_absolute_difference_in_changes_between_members_as_percent_of_their_mean_size": 7.9}}}, {"quantity": "the mean size of ⁶⁷Zn's C_Q over a cell's atoms, in MHz", "methods_and_checks": ["Plane-wave PAW DFT in VASP 6.6.1, with the potentials In_d, Ga_d_GW, Zn, O and H, at 450 eV, in a periodic amorphous cell of about 72 metal atoms, made self-consistent at the one k-point (¼, ¼, ¼). Each run begins with a rough one in PBEsol, which in a charged cell gives a BRMIX warning, as it starts from neutral atoms. Every run is a single point at a structure that r²SCAN relaxed in our DFT code, in a cell that a learned potential had quenched. r²SCAN and LAK are meta-GGAs, and HSE06 is a screened hybrid. A quadrupole coupling, as NMR sees it, is C_Q = eQV_zz/h, where V_zz is the largest principal value in size of the electric field gradient at the nucleus, with the atoms at rest and no spin. η is that tensor's asymmetry, from 0 to 1, and near 1 the sign of C_Q means little. Q is 2.85783 for ²H, −25.58 for ¹⁷O, 772 for ¹¹⁵In, 107 for ⁷¹Ga and 122 for ⁶⁷Zn, in mb (Pyykkö, Mol. Phys. 116, 1328, 2018), the last good to 8%. The cores are frozen, so their polarisation is left out. Semicore r²SCAN frees the s and p shells under the metals' d shells, with their _sv_GW potentials at 520 eV. In, Ga and Zn count as bonded to O within 2.65, 2.35 and 2.5 Å, and to H within 2.45, 2.2 and 2.25, and H to O within 1.3. Against PySCF's r²SCAN with all electrons in 11 small molecules, the gradients at In, Ga and Zn were on average 10 to 12% too small with the usual potentials, and 2 to 4% with semicore ones, which free the next s and p shells. With either they were about 4% too small at O, and 3% too large at H. In four cells of amorphous InGaZnO₄, semicore potentials raised In's by 10%, Ga's by 9% and Zn's by 4%. No value here is corrected for that. In five defects' cells with the usual potentials, a cutoff of 600 eV or four k-points moved an element's in r²SCAN by under 1% on average. No larger cell was tried, and no second code has repeated a film. Against seven measured couplings of Zn, Ga and O in crystalline oxides and hydroxides, r²SCAN's median miss was 20%, which misses our bar of 15%, LAK's 20% and HSE06's 18%. r²SCAN's were 20 to 26% too small at three Ga, 43% at the one Zn, and up to 17% too large at three O. With semicore potentials, which we tried afterwards, its median miss was 18%. We found none at In or H, or in a film."], "members": [{"member": "cell 1", "r²SCAN": 21.2, "LAK": 21.6, "HSE06": 21.8, "semicore r²SCAN": 21.9}, {"member": "cell 2", "r²SCAN": 21.2, "LAK": 21.6, "HSE06": 21.7, "semicore r²SCAN": 22.1}, {"member": "cell 3", "r²SCAN": 19.5, "LAK": 19.9, "HSE06": 19.9, "semicore r²SCAN": 20.2}, {"member": "cell 4", "r²SCAN": 21.9, "LAK": 22.3, "HSE06": 22.5, "semicore r²SCAN": 22.6}, {"member": "cell 5", "r²SCAN": 20.2, "LAK": 20.5, "HSE06": 20.7, "semicore r²SCAN": 21.0}, {"member": "cell 6", "r²SCAN": 19.6, "LAK": 20.0, "HSE06": 20.1, "semicore r²SCAN": 20.4}], "agreement": {"margin": 0.2, "all methods": {"on_each_member's_sign": {"agree": 6, "disagree": 0}, "on_each_pair's_order": {"agree": 13, "disagree": 0, "too_close_to_tell": 2}}, "LAK against r²SCAN": {"on_each_member's_sign": {"agree": 6, "disagree": 0}, "on_each_pair's_order": {"agree": 13, "disagree": 0, "too_close_to_tell": 2}, "mean_difference": 0.383, "mean_absolute_difference_as_percent_of_the_mean_size": 1.9, "mean_absolute_difference_in_changes_between_members_as_percent_of_their_mean_size": 2.8}, "HSE06 against r²SCAN": {"on_each_member's_sign": {"agree": 6, "disagree": 0}, "on_each_pair's_order": {"agree": 13, "disagree": 0, "too_close_to_tell": 2}, "mean_difference": 0.517, "mean_absolute_difference_as_percent_of_the_mean_size": 2.5, "mean_absolute_difference_in_changes_between_members_as_percent_of_their_mean_size": 7.3}, "semicore r²SCAN against r²SCAN": {"on_each_member's_sign": {"agree": 6, "disagree": 0}, "on_each_pair's_order": {"agree": 13, "disagree": 0, "too_close_to_tell": 2}, "mean_difference": 0.767, "mean_absolute_difference_as_percent_of_the_mean_size": 3.7, "mean_absolute_difference_in_changes_between_members_as_percent_of_their_mean_size": 7.9}}}, {"quantity": "the mean size of ¹⁷O's C_Q over a cell's atoms, in MHz", "methods_and_checks": ["Plane-wave PAW DFT in VASP 6.6.1, with the potentials In_d, Ga_d_GW, Zn, O and H, at 450 eV, in a periodic amorphous cell of about 72 metal atoms, made self-consistent at the one k-point (¼, ¼, ¼). Each run begins with a rough one in PBEsol, which in a charged cell gives a BRMIX warning, as it starts from neutral atoms. Every run is a single point at a structure that r²SCAN relaxed in our DFT code, in a cell that a learned potential had quenched. r²SCAN and LAK are meta-GGAs, and HSE06 is a screened hybrid. A quadrupole coupling, as NMR sees it, is C_Q = eQV_zz/h, where V_zz is the largest principal value in size of the electric field gradient at the nucleus, with the atoms at rest and no spin. η is that tensor's asymmetry, from 0 to 1, and near 1 the sign of C_Q means little. Q is 2.85783 for ²H, −25.58 for ¹⁷O, 772 for ¹¹⁵In, 107 for ⁷¹Ga and 122 for ⁶⁷Zn, in mb (Pyykkö, Mol. Phys. 116, 1328, 2018), the last good to 8%. The cores are frozen, so their polarisation is left out. Semicore r²SCAN frees the s and p shells under the metals' d shells, with their _sv_GW potentials at 520 eV. In, Ga and Zn count as bonded to O within 2.65, 2.35 and 2.5 Å, and to H within 2.45, 2.2 and 2.25, and H to O within 1.3. Against PySCF's r²SCAN with all electrons in 11 small molecules, the gradients at In, Ga and Zn were on average 10 to 12% too small with the usual potentials, and 2 to 4% with semicore ones, which free the next s and p shells. With either they were about 4% too small at O, and 3% too large at H. In four cells of amorphous InGaZnO₄, semicore potentials raised In's by 10%, Ga's by 9% and Zn's by 4%. No value here is corrected for that. In five defects' cells with the usual potentials, a cutoff of 600 eV or four k-points moved an element's in r²SCAN by under 1% on average. No larger cell was tried, and no second code has repeated a film. Against seven measured couplings of Zn, Ga and O in crystalline oxides and hydroxides, r²SCAN's median miss was 20%, which misses our bar of 15%, LAK's 20% and HSE06's 18%. r²SCAN's were 20 to 26% too small at three Ga, 43% at the one Zn, and up to 17% too large at three O. With semicore potentials, which we tried afterwards, its median miss was 18%. We found none at In or H, or in a film."], "members": [{"member": "cell 1", "r²SCAN": 2.8, "LAK": 2.62, "HSE06": 2.93, "semicore r²SCAN": 2.79}, {"member": "cell 2", "r²SCAN": 3.11, "LAK": 2.91, "HSE06": 3.26, "semicore r²SCAN": 3.1}, {"member": "cell 3", "r²SCAN": 2.91, "LAK": 2.72, "HSE06": 3.07, "semicore r²SCAN": 2.91}, {"member": "cell 4", "r²SCAN": 3.09, "LAK": 2.88, "HSE06": 3.24, "semicore r²SCAN": 3.08}, {"member": "cell 5", "r²SCAN": 2.99, "LAK": 2.79, "HSE06": 3.14, "semicore r²SCAN": 2.98}, {"member": "cell 6", "r²SCAN": 3.08, "LAK": 2.89, "HSE06": 3.23, "semicore r²SCAN": 3.07}], "agreement": {"margin": 0.02, "all methods": {"on_each_member's_sign": {"agree": 6, "disagree": 0}, "on_each_pair's_order": {"agree": 12, "disagree": 0, "too_close_to_tell": 3}}, "LAK against r²SCAN": {"on_each_member's_sign": {"agree": 6, "disagree": 0}, "on_each_pair's_order": {"agree": 12, "disagree": 0, "too_close_to_tell": 3}, "mean_difference": -0.195, "mean_absolute_difference_as_percent_of_the_mean_size": 6.5, "mean_absolute_difference_in_changes_between_members_as_percent_of_their_mean_size": 8.7}, "HSE06 against r²SCAN": {"on_each_member's_sign": {"agree": 6, "disagree": 0}, "on_each_pair's_order": {"agree": 13, "disagree": 0, "too_close_to_tell": 2}, "mean_difference": 0.148, "mean_absolute_difference_as_percent_of_the_mean_size": 4.9, "mean_absolute_difference_in_changes_between_members_as_percent_of_their_mean_size": 6.9}, "semicore r²SCAN against r²SCAN": {"on_each_member's_sign": {"agree": 6, "disagree": 0}, "on_each_pair's_order": {"agree": 13, "disagree": 0, "too_close_to_tell": 2}, "mean_difference": -0.00833, "mean_absolute_difference_as_percent_of_the_mean_size": 0.3, "mean_absolute_difference_in_changes_between_members_as_percent_of_their_mean_size": 2.3}}}]}